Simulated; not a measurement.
{"formula": "Li2CuO2", "space_group": "Immm", "property": "surface energy and band edges", "of": {"face": "(1 0 1)", "terminations": ["Li, with O at 0.18 Å beneath it as cut", "Cu, with Li at 0.79 Å beneath it as cut"]}, "method": {"name": "r²SCAN on a slab, with HSE06 for the band edges that are marked so", "program": "our DFT code", "known_error": "Magnets with a gap are untested, and on ten faces of other crystals ionisation energies were on average 0.8 eV too low in r²SCAN and 0.4 eV off in HSE06, and up to 1.7 and 1.1 too low."}, "notes": ["The slab was started in the crystal's magnetic order, and no other was tried at the face.", "The band edges are the crystal's own, and leave out the face's states in the gap, which either side may hold.", "The moments are sizes, for each element's outermost atoms, however deep those lie. Each is within a sphere whose radius is about 0.4 of its atom's shortest bond, so a change in that bond at the face changes the value by that alone.", "The cut breaks 11.3 Cu–O (1.95 Å) and 11.3 Li–O (1.96 Å) bonds per nm², for the two new faces together.", "The slab's two sides differ, so its energy and stress are their means, and any pair of numbers is in the order of the terminations.", "The slab's atoms weren't shaken in DFT, so any distortion that orders the orbitals at the face may have been missed. In our tests with a U on six faces whose ions have a choice of orbitals, shaking lowered two surface energies, by 12 and 23%.", "The slab is bare and stoichiometric. A learned potential (PET-OMat) chose its cut and starting positions, from which r²SCAN relaxed it, with its middle held. A reconstruction may have been missed.", "The remaining notes are on the crystal's structure and ground state.", "r²SCAN can choose the wrong magnetic order, or give one to a crystal that really has none."], "caution": "Some of these results are doubtful; see the notes after them.", "structure": {"cell": {"a": 2.859, "b": 3.661, "c": 9.255}, "sites": [["Li", "4i", 0, 0, 0.289], ["Cu", "2a", 0, 0, 0], ["O", "4j", 0.5, 0, 0.1435]], "relaxed_in": "r²SCAN", "starting_structure": "a measured one from the Crystallography Open Database", "slab": {"atoms": 60, "thickness_A": 16.4, "surface_cell": {"a": 3.66, "b": 9.69, "gamma": 90.0}}}, "values": {"mean_surface_energy_J_per_m2": 1.16, "ionisation_energy_eV": [4.66, 4.7], "electron_affinity_eV": [3.35, 3.39], "ionisation_energy_hse06_eV": [5.79, 6.04], "electron_affinity_hse06_eV": [2.32, 2.57], "empty_surface_states_below_conduction_bottom_eV": 0.67, "mean_tensile_surface_stress_averaged_over_directions_N_per_m": 1.2, "outer_atoms_move_out_from_slab_middle_A": [{"Li": -0.07}, {"Cu": -0.54}], "moment_within_spheres_of_topmost_atoms_μB": [{"Cu": 0.02}, {"Cu": 0.19}], "their_moment_within_spheres_in_the_crystal_μB": [{"Cu": 0.64}, {"Cu": 0.64}]}, "ground_state": {"method": "r²SCAN", "program": "our DFT code", "energy_above_hull_meV_per_atom": 0, "magnetic_order": "antiferromagnetic"}, "notes_on_the_results": {"notes": ["Relaxing moves O atoms by up to 1.5 Å, so the values are of a face that has rearranged, and may no longer end as it was cut.", "Another cut of this face gives 1.14 J/m².", "The remaining notes are on the crystal's structure and ground state.", "An estimate puts this formula's other structure higher. It rests on a stored DFT result in VASP's r²SCAN+rVV10, shifted by a fit to the scale of our DFT code's r²SCAN. Only the shift depends on a structure that a learned potential relaxed.", "Without a U, the gap in r²SCAN of a compound with moments on an open d shell can be several times too narrow."]}, "run_times": {"this_property": ["The learned potential PET-OMat, first guess at the structure, which DFT may not use (10 atoms): 10 s on 4 vCPUs (Intel Xeon).", "The learned potential PET-OMat, screening and relaxations of candidate slabs, 3 runs (at most 96 atoms): from 63 s (1 face) to 3.3 min (14 faces) on 16 vCPUs (AMD EPYC), summing to 5.9 min.", "Our DFT code, r²SCAN relaxation in a fixed cell (40 atoms, 12 k-points, spin-polarised, cell with vacuum, 4 steps): 4 s on one H100 GPU.", "Our DFT code, r²SCAN relaxation in a fixed cell, 5 runs (spin-polarised, cell with vacuum): from 34 s (60 atoms, 12 k-points, 2 steps) to 81 s (60 atoms, 21 k-points, 7 steps) on 16 vCPUs, summing to 4.8 min.", "Our DFT code, r²SCAN relaxation in a fixed cell, 2 runs (10 k-points, spin-polarised, cell with vacuum, 6 steps): 2.5 min (40 atoms) and 3.1 min (50 atoms) on 4 vCPUs (Intel Xeon Platinum 8488C).", "Our DFT code, r²SCAN single point, 6 runs (spin-polarised): from 6 s (10 atoms, 168 k-points) to 88 s (40 atoms, 21 k-points, cell with vacuum) on 4 vCPUs, summing to 3.7 min.", "Our DFT code, r²SCAN single point, 11 runs (spin-polarised, cell with vacuum): from 14 s (40 atoms, 10 k-points) to 73 s (60 atoms, 24 k-points) on 16 vCPUs (AMD EPYC), summing to 6.0 min.", "Our DFT code, r²SCAN single point with band energies, 4 runs (spin-polarised, cell with vacuum): from 57 s (60 atoms, 21 k-points, bands at 27 k-points) to 96 s (60 atoms, 24 k-points, bands at 21 k-points) on 16 vCPUs (AMD EPYC), summing to 5.3 min.", "Our DFT code, r²SCAN single point with band energies (10 atoms, 72 k-points, bands at 1 k-point, spin-polarised): 5 s on 4 vCPUs (AMD EPYC).", "Our DFT code, HSE06 single point with band energies (10 atoms, 72 k-points, bands at 8 k-points, spin-polarised): 17 s on 16 vCPUs (AMD EPYC).", "Our DFT code, HSE06 single point, 4 runs (10 k-points, spin-polarised, cell with vacuum): from 1.8 min (40 atoms) to 3.8 min (50 atoms) on 16 vCPUs (AMD EPYC), summing to 10 min.", "Together these used 9.3 vCPU-hours and 4 s of an H100.", "These runs were for 4 cuts of its faces together."]}}